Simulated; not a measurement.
{"formula": "BiInO3", "space_group": "Pna2_1", "property": "surface energy and band edges", "of": {"face": "(0 1 0)", "termination": "O, with O at 0.19 Å and O at 0.48 Å beneath it as cut"}, "method": {"name": "r²SCAN on a slab, with HSE06 for the band edges that are marked so", "program": "dft", "known_error": "In our tests on ten faces, ionisation energies were on average 0.4 eV off in HSE06 and 0.8 in r²SCAN, and up to 1.1 and 1.7 too low (MgO), and seven faces' affinities 0.3 and 0.4 eV off on average, and up to 0.9 and 1.2; the surface energy is untested."}, "notes": ["The band edges are the crystal's own, and leave out the face's states in the gap.", "The cut breaks 7.9 Bi–O (2.28 to 2.53 Å) and 7.9 In–O (2.15 to 2.19 Å) bonds per nm², for the two new faces together.", "The slab is bare and stoichiometric. A learned potential (PET-OMat) chose its cut and starting positions, from which r²SCAN relaxed it, with its middle held. A reconstruction may have been missed.", "The remaining notes are on the crystal's structure and ground state.", "With spin–orbit coupling a gap in r²SCAN is usually too narrow, so it needn't be nearer the real one than the gap without."], "structure": {"cell": {"a": 5.964, "b": 5.624, "c": 8.437}, "sites": [["Bi", "4a", 0.062, 0.0049, 0], ["In", "4a", 0.0023, 0.5024, 0.2208], ["O", "4a", 0.0457, 0.6109, 0.4619], ["O", "4a", 0.1671, 0.163, 0.2253], ["O", "4a", 0.2046, 0.1971, 0.6427]], "relaxed_in": "r²SCAN", "starting_structure": "a calculated one from the Materials Project", "slab": {"atoms": 60, "thickness_A": 16.9, "surface_cell": {"a": 5.96, "b": 8.44, "gamma": 90.0}}}, "values": {"surface_energy_J_per_m2": 0.99, "ionisation_energy_eV": 6.19, "electron_affinity_eV": 2.72, "ionisation_energy_hse06_eV": 6.66, "electron_affinity_hse06_eV": 2.48, "gap_at_face_eV": 2.99, "filled_surface_states_above_valence_top_eV": 0.28, "empty_surface_states_below_conduction_bottom_eV": 0.2, "tensile_surface_stress_averaged_over_directions_N_per_m": 0.8, "outer_atoms_move_out_from_slab_middle_A": {"O": -0.22}}, "ground_state": {"method": "r²SCAN", "program": "dft", "energy_above_hull_meV_per_atom": 29, "magnetic_order": "none"}, "notes_on_the_results": {"notes": ["The values leave out spin–orbit coupling, which takes the crystal's gap from 3.47 to 3.06 eV, and can move both band edges.", "The remaining notes are on the crystal's structure and ground state.", "Without spin–orbit coupling, a wide gap in r²SCAN of an oxide of Bi is typically within about 10% of the measured edge of absorption."]}, "run_times": {"this_property": ["The learned potential PET-OMat, first guess at the structure, which DFT may not use (20 atoms): 8 s on 4 vCPUs (AMD EPYC).", "The learned potential PET-OMat, screening and relaxations of candidate slabs, 4 runs (at most 128 atoms): from 95 s (1 face) to 7.1 min (13 faces) on 16 vCPUs, summing to 13 min.", "r²SCAN single point, 10 runs: from 23 s (40 atoms, 12 k-points, cell with vacuum) to 6.4 min (60 atoms, 100 k-points, cell with vacuum) on 16 vCPUs (AMD EPYC), summing to 14 min.", "r²SCAN single point, 6 runs: from 13 s (20 atoms, 48 k-points) to 1.9 min (40 atoms, 6 k-points, cell with vacuum) on 4 vCPUs, summing to 5.2 min.", "r²SCAN relaxation in a fixed cell, 6 runs (cell with vacuum): from 80 s (40 atoms, 6 k-points, 8 steps) to 24 min (100 atoms, 4 k-points, 8 steps) on 16 vCPUs, summing to 39 min.", "r²SCAN single point with band energies, 3 runs (cell with vacuum): from 4.3 min (60 atoms, 12 k-points, bands at 29 k-points) to 11 min (100 atoms, 9 k-points, bands at 16 k-points) on 16 vCPUs (AMD EPYC), summing to 21 min.", "r²SCAN single point with band energies (20 atoms, 24 k-points, bands at 1 k-point): 11 s on 4 vCPUs (AMD EPYC).", "HSE06 single point with band energies (20 atoms, 24 k-points, bands at 7 k-points): 2.0 min on 16 vCPUs (AMD EPYC).", "HSE06 single point, 3 runs (cell with vacuum): from 8.5 min (40 atoms, 6 k-points) to 46 min (60 atoms, 4 k-points) on 16 vCPUs (AMD EPYC), summing to 67 min.", "Together these used 42 vCPU-hours.", "These runs were for 4 cuts of its faces together."]}}